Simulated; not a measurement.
{"film": "amorphous In–Ga–Zn oxide (In:Ga:Zn = 1:3:6)", "defect": "an oxygen vacancy", "method": "Plane-wave PAW DFT in VASP 6.6.1, with the potentials In_d, Ga_d_GW, Zn, O and H, at 450 eV, in a periodic amorphous cell of about 72 metal atoms, made self-consistent at the one k-point (¼, ¼, ¼). Each run begins with a rough one in PBEsol, which in a charged cell gives a BRMIX warning, as it starts from neutral atoms. Every run is a single point at a structure that r²SCAN relaxed in our DFT code, in a cell that a learned potential had quenched. A defect's structure is a minimum from a search about one site. It needn't be the lowest there, nor its charge the stable one. The cell has one defect for about 100 O, and a uniform background cancels any charge. Its O are matched to the perfect film's by the least movement, which also names any vacant site, and a distance from the defect is from the nearest of that site and its H. The O K edge is the absorption of X-rays by one O's 1s electron, in the dipole approximation, as the mean of three polarisations. The cell is made self-consistent, without spin, with a whole 1s electron or half of one taken from that O and from the cell, in the meta-GGA r²SCAN or LAK. With that density held, the empty levels are found at four special k-points. A line's energy is its level, plus the cost in total energy of the whole hole in the same functional, plus one constant for each method, which puts crystalline ZnO's highest peak at 537.6 eV, the median of seven published spectra, which span 1.1 eV. Lines are Gaussians, 1 eV wide at half height, and there are no vibrations or excitations of a second electron. Everything is for 528 to 548 eV. The edge is where the cross-section first reaches 0.25 Mb, the mean energy is weighted by it, and a peak is a maximum that stands out by 3% of the highest. An initial-state shift is the depth of r²SCAN's 1s level with no hole, less the mean in the perfect cell. For that, the levels of the half of the atoms that lie furthest from the defect are aligned with the perfect cell's. The O is the hydroxyl's, or at a vacancy the one within 4 Å whose level the vacancy changes most, up or down. It's compared with the O at the same site of the perfect film. A film's spectrum would be the mean over all its O. The initial-state shifts aren't corrected for the charged defect's periodic images or background. In, Ga and Zn count as bonded to O within 2.65, 2.35 and 2.5 Å, and to H within 2.45, 2.2 and 2.25, and H to O within 1.3.", "film's_making": "The film is modelled by 8 cubic, periodic and stoichiometric cells of 154 atoms, with no surface and no hydrogen of their own. A learned potential cooled each from a melt, at 10 K/ps from 1,900 to 700 K, at no pressure. r²SCAN relaxed the cells to zero pressure, though a cube keeps a shear stress of about 1 GPa, and aged them: it put a vacancy (neutral, and +2) or a proton at each O, or a hydride beside each metal atom, relaxed, undid that and relaxed again, and kept any form that was over 0.04 eV lower with no O–O or metal–metal bond. A wider search can still find lower ones. A sputtered or ALD film isn't made so, and its structure may differ.", "known_errors": "At three sites in r²SCAN with a whole hole, a 3×3×3 mesh in place of the four k-points changed the cross-section by 1% on average, and moved the edge and peaks by at most 0.1 eV, though a faint peak can come or go. No larger cell was tried, and no second code has repeated a spectrum.", "lab_check": "Six measured peaks of crystalline β-Ga₂O₃, In₂O₃ and Mg(OH)₂ were compared with our nearest ones. On the scale that we had fixed beforehand, from the highest peaks of ZnO and MgO, r²SCAN's with a whole hole were 1.0 eV off on average, or 30% of the peaks' spacing, which misses our bar of 15%. That matched different peaks of MgO, so after seeing the spectra we set the scale here on ZnO alone. On it the miss is 0.5 eV (15%) with a whole hole in either functional, which is no fresh test. Half a hole does as well on the oxides, but gives no separate first peak in the hydroxide. The heights weren't checked, and we found no measured spectrum of a film like these or of a defect.", "series": "O K edges: oxygen vacancies in amorphous In–Ga–Zn oxide (In:Ga:Zn = 1:3:6)", "cell": {"name": "cell 5, site 100", "atoms_with_no_defect": "In7 Ga21 Zn42 O84", "side_Å": 12.36, "film's_density_g/cm³": 5.44}, "charge": "+2", "metals_about_the_vacant_site_in_the_perfect_film": "GaZn3", "atoms_within_4_Å_of_the_defect_or_described_below,_by_their_numbers_in_this_cell,_xyz_in_Å": "the vacant site: 0.00 0.00 0.00; O 124: -0.46 -1.43 1.20; Zn 57: 0.95 -0.50 1.96; O 80: 0.82 2.04 -0.55; Ga 27: 1.42 0.65 -1.65; O 78: 1.83 -1.09 -1.06; Zn 32: 0.54 -2.44 -0.13; Zn 34: -2.11 -0.76 -1.24; O 90: -0.84 -2.15 -1.44; O 95: 2.25 0.82 1.54; O 136: -1.84 1.72 -1.42; Ga 16: 1.55 2.47 1.08; O 139: 0.43 0.68 -3.17; Ga 18: -0.63 3.08 -1.14; Zn 49: -1.41 1.06 2.94; O 127: -3.64 -0.24 -0.12; Ga 21: -1.59 -2.24 2.43; Zn 59: -3.18 1.83 -0.03; O 130: -2.46 -0.62 2.71; O 84: 0.36 0.11 3.71; O 116: 0.11 3.03 2.20; O 149: 3.26 1.00 -1.79; O 113: -2.62 2.20 1.84; O 146: -2.29 -0.48 -3.17; O 140: 1.46 -3.45 1.26", "about_this_form": ["A wider search in r²SCAN has since found a lower form at this site and charge.", "The film doesn't go back once this defect is undone, so its changes include a lasting rearrangement."], "O": "atom 78", "is": "the most changed O within 4 Å", "neighbours_(and_how_many_O_each_metal_has)": "Ga at 1.88 Å (4 O), Zn at 2.06 Å (4 O), Zn at 2.09 Å (4 O), In at 2.17 Å (5 O)", "from_the_defect_Å": 2.38, "in_the_perfect_film": "Zn at 1.96 Å (4 O), Zn at 1.97 Å (4 O), Ga at 2.01 Å (5 O), In at 2.13 Å (5 O)", "moved_from_there_Å": 0.31, "initial-state_shift_in_r²SCAN_eV": 0.66, "of_which_the_change_from_the_perfect_film_eV": 0.5, "absorption_in_the_perfect_film": {"cross-section_in_Mb_at_every_0.5_eV_from_528_eV": {"r²SCAN, whole hole": "0.00 0.00 0.00 0.00 0.00 0.00 0.02 0.07 0.19 0.43 0.72 0.96 1.10 1.06 0.89 0.73 0.62 0.59 0.59 0.61 0.67 0.68 0.64 0.70 0.70 0.61 0.54 0.55 0.61 0.61 0.54 0.44 0.41 0.39 0.36 0.36 0.39 0.41 0.39 0.37 0.35", "r²SCAN, half a hole": "0.00 0.00 0.00 0.00 0.00 0.02 0.05 0.12 0.25 0.45 0.67 0.89 1.10 1.08 0.96 0.84 0.75 0.73 0.70 0.72 0.76 0.74 0.76 0.83 0.85 0.75 0.67 0.70 0.74 0.74 0.65 0.58 0.54 0.47 0.43 0.44 0.48 0.49 0.46 0.43 0.42", "LAK, whole hole": "0.00 0.00 0.00 0.00 0.00 0.00 0.03 0.08 0.21 0.47 0.75 0.97 1.05 1.00 0.84 0.68 0.57 0.56 0.56 0.58 0.65 0.65 0.61 0.66 0.67 0.59 0.52 0.55 0.60 0.58 0.51 0.43 0.40 0.38 0.36 0.36 0.39 0.41 0.39 0.36 0.35"}, "peaks_in_eV_(and_Mb)": {"r²SCAN, whole hole": "534.1 (1.11), 538.2 (0.69), 539.7 (0.71), 542.2 (0.62), 546.5 (0.41)", "r²SCAN, half a hole": "534.2 (1.12), 539.8 (0.86), 542.2 (0.75), 546.3 (0.49)", "LAK, whole hole": "534.0 (1.06), 538.2 (0.66), 539.8 (0.68), 542.1 (0.60), 546.5 (0.41)"}, "edge_eV": {"r²SCAN, whole hole": 532.16, "r²SCAN, half a hole": 531.99, "LAK, whole hole": 532.09}, "mean_energy_eV": {"r²SCAN, whole hole": 538.89, "r²SCAN, half a hole": 539.13, "LAK, whole hole": 538.87}}, "absorption_with_the_defect": {"cross-section_in_Mb_at_every_0.5_eV_from_528_eV": {"r²SCAN, whole hole": "0.00 0.00 0.00 0.00 0.00 0.00 0.01 0.06 0.14 0.35 0.80 1.25 1.33 1.14 0.89 0.71 0.67 0.67 0.73 0.81 0.72 0.62 0.63 0.64 0.54 0.42 0.42 0.45 0.42 0.41 0.40 0.39 0.39 0.37 0.39 0.43 0.45 0.43 0.39 0.35 0.32", "r²SCAN, half a hole": "0.00 0.00 0.00 0.00 0.00 0.01 0.03 0.08 0.19 0.40 0.71 1.06 1.27 1.19 1.01 0.95 0.86 0.81 0.95 0.97 0.85 0.80 0.85 0.79 0.62 0.56 0.58 0.53 0.52 0.52 0.51 0.48 0.43 0.44 0.49 0.52 0.51 0.48 0.44 0.39 0.38", "LAK, whole hole": "0.00 0.00 0.00 0.00 0.00 0.00 0.02 0.07 0.16 0.40 0.89 1.26 1.25 1.04 0.83 0.68 0.65 0.66 0.71 0.77 0.67 0.59 0.61 0.61 0.51 0.40 0.41 0.44 0.41 0.40 0.39 0.38 0.37 0.36 0.38 0.43 0.45 0.42 0.38 0.33 0.30"}, "peaks_in_eV_(and_Mb)": {"r²SCAN, whole hole": "533.8 (1.35), 537.5 (0.81), 541.4 (0.45), 546.0 (0.45)", "r²SCAN, half a hole": "534.1 (1.27), 537.3 (0.99), 539.1 (0.85), 545.6 (0.52)", "LAK, whole hole": "533.7 (1.30), 537.4 (0.77), 541.4 (0.44), 546.0 (0.45)"}, "edge_eV": {"r²SCAN, whole hole": 532.32, "r²SCAN, half a hole": 532.17, "LAK, whole hole": 532.25}, "mean_energy_eV": {"r²SCAN, whole hole": 538.57, "r²SCAN, half a hole": 538.8, "LAK, whole hole": 538.53}}, "change_from_the_perfect_film_eV": {"edge": {"r²SCAN, whole hole": 0.17, "r²SCAN, half a hole": 0.18, "LAK, whole hole": 0.16}, "mean energy": {"r²SCAN, whole hole": -0.32, "r²SCAN, half a hole": -0.33, "LAK, whole hole": -0.33}}, "run_times": ["r²SCAN ground state, with core levels and field gradients, in VASP, 2 runs (153 to 154 atoms): 408 to 549 s each on 16 vCPUs (AMD EPYC).", "r²SCAN single point with a core hole, and its absorption at that density, in VASP, 2 runs (153 to 154 atoms): 1,479 to 1,676 s each on 16 vCPUs (AMD EPYC, Intel Xeon).", "r²SCAN single point with half a core hole, and its absorption at that density, in VASP, 2 runs (153 to 154 atoms): 1,736 to 1,760 s each on 16 vCPUs (AMD EPYC).", "LAK single point with a core hole, and its absorption at that density, in VASP, 2 runs (153 to 154 atoms): 1,481 to 2,187 s each on 16 vCPUs (AMD EPYC, Intel Xeon).", "LAK ground state, with core levels and field gradients, in VASP, 2 runs (153 to 154 atoms): 423 to 905 s each on 16 vCPUs (AMD EPYC)."]}